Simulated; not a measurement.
{"formula": "Zr2Ni2Cu", "space_group": "P4/mbm", "property": "electric field gradients and quadrupole couplings", "method": {"name": "r²SCAN", "program": "our DFT code", "known_error": "In our tests on 74 crystals, 83 quadrupole couplings of various elements lay typically 10% from the measured ones, and within 25% four times in five, though small ones can be far off."}, "notes": ["The gradients are for atoms at rest. Vzz is the tensor's principal value of largest size. A coupling is the size of eQVzz/h, for the isotope's tabulated quadrupole moment Q (Stone, IAEA, INDC(NDS)-0833, 2021).", "The gradient at Ni is less sure than the known error says. In our repeats of gradients over 0.3 × 10²¹ V/m² that passed our other checks, our DFT code's and VASP's sizes differed by over a quarter at 17 of 48 sites of Ni and 12 of 44 of Ir, against 4% of all others."], "caution": "Some of these results are doubtful; see the notes after them.", "structure": {"cell": {"a": 6.874, "c": 3.312}, "sites": [["Zr", "4g", 0.1764, 0.6764, 0], ["Ni", "4h", 0.3742, 0.8742, 0.5], ["Cu", "2b", 0, 0, 0.5]], "relaxed_in": "r²SCAN", "starting_structure": "a calculated one from the Alexandria database"}, "values": {"sites": {"Zr": {"Vzz_1e21_V_per_m2": -3.38, "asymmetry": 0.53, "isotope": "91Zr", "quadrupole_coupling_size_MHz": 14.4, "highest_NQR_line_MHz": 4.11}, "Ni": {"Vzz_1e21_V_per_m2": 6.53, "asymmetry": 0.3, "isotope": "61Ni", "quadrupole_coupling_size_MHz": 25.6, "highest_NQR_line_MHz": 13.0}, "Cu": {"Vzz_1e21_V_per_m2": 3.07, "asymmetry": 0.0, "Vzz_axis": "along c", "isotope": "63Cu", "quadrupole_coupling_size_MHz": 16.3, "highest_NQR_line_MHz": 8.17}}}, "ground_state": {"method": "r²SCAN", "program": "our DFT code", "energy_above_hull_meV_per_atom": 57, "magnetic_order": "none"}, "notes_on_the_results": {"notes": ["By Löwdin's projections, Cu's d orbitals hold 9.68 electrons, and dxy + dx²−y² − (dxz + dyz)/2 − dz² is −0.04, with z along the axis of Vzz. These counts move charge from anions to cations, so they compare only between sites with like neighbours, and to about 0.03 electron. A positive imbalance makes Vzz more positive, but uneven p orbitals, which aren't counted, often outweigh it.", "At Zr and Ni, a coarser mesh of k-points may change the gradient by up to a quarter, or by 0.04 × 10²¹ V/m² where it is small.", "The remaining notes are on the crystal's structure and ground state.", "Another structure of this formula, one from Alexandria in space group Immm, lies 17 meV per atom below the crystal."]}, "run_times": {"this_property": ["Our DFT code, r²SCAN single point with electric field gradients (10 atoms, 2,448 k-points): 27 s on 16 vCPUs (Intel Xeon).", "Our DFT code, r²SCAN single point with electric field gradients (10 atoms, 1,176 k-points): 84 s on 4 vCPUs (Intel Xeon).", "Our DFT code, r²SCAN single point (10 atoms, 550 k-points): 67 s on 4 vCPUs (Intel Xeon).", "Together these used 17 vCPU-minutes."]}}